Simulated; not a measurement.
{"formula": "CuMn2(AsO4)2", "space_group": "P-1", "property": "magnetic ordering temperature, exchange couplings and magnons", "method": {"name": "r²SCAN+U (U = 3 eV on Cu and 1.7 eV on Mn) fit to collinear orders' energies, with a classical Monte Carlo", "program": "The DFT code and UppASD 6.0.2", "known_error": "On oxides and fluorides with a U it was mostly too low, and came within a quarter of the measured ordering temperature for 7 of 9 in our first test but only 1 of 11 in a second, where it gave 0.1 to 2 times the measured one, and it was far too high for a ferromagnetic iodide."}, "notes": ["The couplings are from the energies of collinear orders, with the relaxed crystal held. 47 runs were made, in cells of up to 26 atoms. The k-meshes have 32 to 60 points.", "The magnons are from linear spin-wave theory without anisotropy.", "Without a U, this fit gave KCuF₃ five times its measured temperature, so with spins on Cu its temperatures may be far too high.", "The Curie–Weiss temperature is much rougher than an ordering temperature, and can have the wrong sign where couplings compete.", "A coupling's neighbours are the number of such pairs that an atom of its first site has, on average.", "With a U the couplings and magnons may still be too strong. Classical spins order too low, which can hide that in the temperature.", "The remaining notes are on the crystal's structure and ground state.", "In our tests on ten oxides and oxychlorides of divalent Cu, the gap in r²SCAN with a U missed measured ones by 0.4 eV on average, and was from 1.0 too narrow to 0.4 too wide.", "r²SCAN+U can choose the wrong magnetic order, or give one to a crystal that really has none.", "Where Cu is beyond divalent, the gap and the moments can be false: r²SCAN with a U gave both to LaCuO₃, whose films are paramagnetic metals (Wang et al., arXiv:2504.07369, 2025)."], "caution": "Some of these results are doubtful; see the notes after them.", "structure": {"cell": {"a": 5.065, "b": 5.497, "c": 6.805, "alpha": 69.7, "beta": 86.51, "gamma": 69.07}, "sites": [["Cu", "1a", 0, 0, 0], ["Mn", "2i", 0.2721, 0.2431, 0.3106], ["As", "2i", 0.3706, 0.3483, 0.7782], ["O", "2i", 0.1569, 0.6762, 0.6589], ["O", "2i", 0.2331, 0.2071, 0.0075], ["O", "2i", 0.3067, 0.6474, 0.1643], ["O", "2i", 0.3997, 0.1522, 0.6283]], "relaxed_in": "r²SCAN+U (U = 3 eV on Cu and 1.7 eV on Mn)", "starting_structure": "a calculated one from the Open Quantum Materials Database"}, "values": {"neel_temperature_K": 60, "mean_field_temperature_K": 119, "curie_weiss_temperature_K": -53, "model_keeps_the_order": true, "magnon_bandwidth_meV": 88, "fastest_magnon_speed_km_per_s": 2.0, "slowest_magnon_speed_km_per_s": 0.26, "mean_spins_with_what_they_induce_μB": {"Cu": 1.0, "Mn": 5.0}, "chief_couplings": [{"pair": "Mn–Mn", "distance_Å": 3.26, "neighbours": 1, "spins": "opposed", "J_meV": 0.21}, {"pair": "Mn–Mn", "distance_Å": 4.57, "neighbours": 1, "spins": "opposed", "J_meV": -0.18}, {"pair": "Mn–Mn", "distance_Å": 5.07, "neighbours": 2, "spins": "parallel", "J_meV": -0.6}, {"pair": "Mn–Mn", "distance_Å": 5.13, "neighbours": 1, "spins": "parallel", "J_meV": -0.1}, {"pair": "Mn–Mn", "distance_Å": 5.51, "neighbours": 1, "spins": "opposed", "J_meV": -0.8}, {"pair": "Mn–Mn", "distance_Å": 5.71, "neighbours": 1, "spins": "parallel", "J_meV": -1.1}, {"pair": "Mn–Mn", "distance_Å": 6.0, "neighbours": 2, "spins": "parallel", "J_meV": -0.23}, {"pair": "Mn–Mn", "distance_Å": 6.8, "neighbours": 2, "spins": "opposed", "J_meV": -0.6}, {"pair": "Mn–Mn", "distance_Å": 6.87, "neighbours": 1, "spins": "parallel", "J_meV": -0.32}, {"pair": "Cu–Mn", "distance_Å": 3.43, "neighbours": 2, "spins": "opposed", "J_meV": -8.5}, {"pair": "Cu–Mn", "distance_Å": 3.72, "neighbours": 2, "spins": "opposed", "J_meV": -9.4}, {"pair": "Cu–Mn", "distance_Å": 4.68, "neighbours": 2, "spins": "parallel", "J_meV": 0.12}, {"pair": "Cu–Mn", "distance_Å": 6.27, "neighbours": 2, "spins": "opposed", "J_meV": -4.6}, {"pair": "Cu–Mn", "distance_Å": 6.64, "neighbours": 2, "spins": "parallel", "J_meV": -0.11}, {"pair": "Cu–Cu", "distance_Å": 5.07, "neighbours": 2, "spins": "parallel", "J_meV": 0.18}, {"pair": "Cu–Cu", "distance_Å": 5.5, "neighbours": 2, "spins": "parallel", "J_meV": -0.6}, {"pair": "Cu–Cu", "distance_Å": 6.0, "neighbours": 2, "spins": "parallel", "J_meV": -0.17}]}, "ground_state": {"method": "r²SCAN+U", "program": "dft", "energy_above_hull_meV_per_atom": 0, "magnetic_order": "antiferromagnetic"}, "notes_on_the_results": {"notes": ["They are fitted to E = −Σ J e·e over pairs of unit vectors, so a positive J favours parallel spins. There are 26 couplings, out to 7.1 Å, which take in those of longer bonds. Of the couplings, 9 are too small to tell from none, and taken as none. The fit has no separate term for one bond within that reach, at 6.30 Å, so its coupling is either missing or taken in by others. The fit misses the energies by 0.06 meV per spin, where those energies span 31 meV per spin.", "All of one atom's couplings add up to: Cu +43.9, Mn +21.3 meV. In such a sum each counts as positive where it favours this order. In the model, parallel spins lie 31 meV per spin above this order, with the structure held.", "In the model this order is stable against every small turn, so no spiral, canting or other order lies lower.", "With the same couplings, quantum spins that all had one S would have mean-field and Curie–Weiss temperatures (S + 1)/S times as large as these classical ones. But the model's moments differ in size, and if the real spins do too, no such factor holds."]}, "run_times": {"this_property": ["r²SCAN+U single point, 44 runs (26 atoms, spin-polarised): from 11 s to 32 s (both of those: 36 k-points) on 16 vCPUs (AMD EPYC), summing to 12 min.", "r²SCAN+U single point, 3 runs (13 atoms, 60 k-points, spin-polarised): 19 to 31 s each on 4 vCPUs (AMD EPYC), summing to 72 s.", "UppASD, classical Heisenberg Monte Carlo temperature scan with the model's ground state and spin waves (6 spins and 50 couplings per cell, supercells of some thousands of spins): 14 s on 16 vCPUs (Intel Xeon).", "Together these used 3.5 vCPU-hours."]}}